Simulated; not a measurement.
{"formula": "Sc6MgAg5", "space_group": "Immm", "property": "electric field gradients and quadrupole couplings", "method": {"name": "r²SCAN", "program": "dft", "known_error": "In our tests on 74 crystals, 83 quadrupole couplings of various elements lay typically 10% from the measured ones, and within 25% four times in five, though small ones can be far off."}, "notes": ["The gradients are for atoms at rest. Vzz is the tensor's principal value of largest size. A coupling is the size of eQVzz/h, for the isotope's tabulated quadrupole moment Q (Stone, IAEA, INDC(NDS)-0833, 2021). A site's number counts its element's sites in the structure's order."], "caution": "Some of these results are doubtful; see the notes after them.", "values": {"sites": {"Sc1": {"Vzz_1e21_V_per_m2": -0.6, "asymmetry": 0.82, "Vzz_axis": "along c", "isotope": "45Sc", "quadrupole_coupling_size_MHz": 3.21, "highest_NQR_line_MHz": 0.638}, "Sc2": {"Vzz_1e21_V_per_m2": 0.5, "asymmetry": 0.28, "Vzz_axis": "along its bonds to Ag and Mg", "isotope": "45Sc", "quadrupole_coupling_size_MHz": 2.65, "highest_NQR_line_MHz": 0.562}, "Mg": {"Vzz_1e21_V_per_m2": -0.35, "asymmetry": 0.69, "isotope": "25Mg", "quadrupole_coupling_size_MHz": 1.69, "highest_NQR_line_MHz": 0.471}, "Ag1": {"Vzz_1e21_V_per_m2": -3.94, "asymmetry": 0.58}, "Ag2": {"Vzz_1e21_V_per_m2": -2.74, "asymmetry": 0.9}, "Ag3": {"Vzz_1e21_V_per_m2": 0.8, "asymmetry": 0.55}}}, "structure": {"cell": {"a": 4.856, "b": 6.876, "c": 14.624}, "sites": [["Sc", "4g", 0, 0.2611, 0], ["Sc", "8l", 0, 0.2458, 0.3291], ["Mg", "2b", 0, 0.5, 0.5], ["Ag", "2c", 0.5, 0.5, 0], ["Ag", "4i", 0, 0, 0.1545], ["Ag", "4j", 0.5, 0, 0.333]], "relaxed_in": "r²SCAN", "starting_structure": "a calculated one from the Alexandria database"}, "ground_state": {"method": "r²SCAN", "program": "dft", "energy_above_hull_meV_per_atom": 6, "magnetic_order": "none"}, "notes_on_the_results": {"notes": ["At Mg, Ag1, Ag2 and Ag3, a coarser mesh of k-points may change the gradient by up to a quarter, or by 0.04 × 10²¹ V/m² where it is small.", "Where the asymmetry is near 1, Vzz's sign and axis say little."]}, "run_times": {"this_property": ["r²SCAN single point with electric field gradients, 2 runs (12 atoms): 7 s (432 k-points) and 20 s (960 k-points) on 16 vCPUs (AMD EPYC)."]}}